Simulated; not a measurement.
{"formula": "Sc3Ru3GeP2", "space_group": "P-62m", "property": "Mössbauer parameters", "of": {"nucleus": "99Ru"}, "method": {"name": "r²SCAN", "program": "dft", "known_error": "In our tests its isomer shifts missed 11 measured ones by 0.06 mm/s on average, of a range of 1.9."}, "notes": ["The parameters are for atoms at rest. Velocities are for the γ ray of 89.4 keV. The coupling is eQVzz, for the excited level's tabulated quadrupole moment Q of +231 mb (Stone, IAEA, INDC(NDS)-0833, 2021).", "The isomer shift is against Ru metal, from the density at the nucleus by a straight line that is fitted to the measured shifts of 11 sites. Four of those are complex ions, which we calculated in salts of our own choice. We haven't compared this nucleus's calculated couplings with measured ones."], "values": {"sites": {"Ru": {"isomer_shift_mm_per_s": -0.4, "quadrupole_coupling_mm_per_s": 0.3, "Vzz_1e21_V_per_m2": 3.83, "asymmetry": 0.51, "Vzz_axis": "along c"}}}, "structure": {"cell": {"a": 6.602, "c": 3.665}, "sites": [["Sc", "3f", 0.4151, 0, 0], ["Ru", "3g", 0.7476, 0, 0.5], ["Ge", "1a", 0, 0, 0], ["P", "2d", "1/3", "2/3", 0.5]], "relaxed_in": "r²SCAN", "starting_structure": "a calculated one from the Open Quantum Materials Database"}, "ground_state": {"method": "r²SCAN", "program": "dft", "energy_above_hull_meV_per_atom": 0, "magnetic_order": "none"}, "notes_on_the_results": {"notes": ["By Löwdin's projections, Ru's d orbitals hold 7.51 electrons, and dxy + dx²−y² − (dxz + dyz)/2 − dz² is −0.18, with z along the axis of Vzz. These counts move charge from anions to cations, so they compare only between sites with like neighbours, and to about 0.03 electron. A positive imbalance makes Vzz more positive, but uneven p orbitals, which aren't counted, often outweigh it."]}, "run_times": {"this_property": ["r²SCAN single point with electric field gradients (9 atoms, 3,234 k-points): 18 s on 16 vCPUs (AMD EPYC).", "r²SCAN single point with electric field gradients (9 atoms, 1,700 k-points): 25 s on 4 vCPUs (AMD EPYC).", "r²SCAN single point (9 atoms, 896 k-points): 33 s on 4 vCPUs (AMD EPYC).", "Together these used 8.7 vCPU-minutes."]}}